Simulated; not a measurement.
{"formula": "C4H5GdN2O7S", "space_group": "P2_1/c", "property": "effective masses", "method": {"name": "r²SCAN+rVV10 without spin–orbit coupling or phonons, as the bare bands' conductivity masses, averaged over each edge's carriers at 300 K", "program": "The DFT code and BoltzTraP2 26.3.1"}, "notes": ["The layers lie in the bc plane.", "A carrier's mass is the harmonic mean over directions.", "The distance to the next band is the least at one k-point, among the states within 0.1 eV of the edge.", "A density-of-states mass is that of one band with both spins which would hold as many carriers.", "Spin–orbit coupling on its heavy atoms can change the masses markedly.", "The moments are held in their order, which a real crystal may have lost at 300 K. Another order, even of nearly the same energy, can halve or double a heavy mass.", "Values are capped at 50 mₑ. A heavier mass is only rough, and the interpolation's noise can make it far too light.", "Coordinates of k are in the reciprocal axes of the conventional cell.", "The remaining notes are on the crystal's structure and ground state.", "The gap in r²SCAN+rVV10 is typically 20 to 30% too narrow, by our tests.", "r²SCAN+rVV10 can choose the wrong magnetic order, or give one to a crystal that really has none."], "caution": "Some of these results are doubtful; see the notes after them.", "values": {"electron_mass_mₑ": "over 50", "electron_masses_by_direction_mₑ": {"at 2° from c": 25, "along b": "over 50", "at 2° from the normal to the bc plane": "over 50"}, "electron_mass_within_layers_mₑ": 41, "electron_density_of_states_mass_mₑ": 16, "effective_density_of_conduction_states_at_300_K_per_cm3": 1.6e+21, "conduction_bottom_at": "zone-boundary point k = (0.5, 0, 0)", "distance_to_the_next_conduction_band_of_its_spin_eV": 0.0, "distance_to_the_conduction_bottom_of_the_other_spin_eV": 0.09, "hole_mass_mₑ": 2.6, "hole_masses_by_direction_mₑ": {"along b": 1.3, "along c": 2.8, "normal to the bc plane": "over 50"}, "hole_mass_within_layers_mₑ": 1.8, "hole_density_of_states_mass_mₑ": 3.3, "effective_density_of_valence_states_at_300_K_per_cm3": 1.5e+20, "valence_top_at": "zone-boundary point k = (0.5, 0, 0)", "distance_to_the_next_valence_band_of_its_spin_eV": 0.0, "distance_to_the_valence_top_of_the_other_spin_eV": 0.01}, "structure": {"cell": {"a": 11.104, "b": 6.478, "c": 12.109, "beta": 107.8}, "sites": [["Gd", "4e", 0.1615, 0.1366, 0.1065], ["C", "4e", 0.2767, 0.2236, 0.8917], ["C", "4e", 0.391, 0.2341, 0.9918], ["C", "4e", 0.4838, 0.7375, 0.9986], ["C", "4e", 0.4927, 0.2277, 0.1745], ["O", "4e", 0.0415, 0.0196, 0.226], ["O", "4e", 0.0514, 0.6807, 0.5104], ["O", "4e", 0.1331, 0.0075, 0.6007], ["O", "4e", 0.178, 0.1562, 0.9121], ["O", "4e", 0.1978, 0.6203, 0.9394], ["O", "4e", 0.2638, 0.7001, 0.6256], ["O", "4e", 0.2824, 0.2194, 0.2942], ["N", "4e", 0.3782, 0.2124, 0.1007], ["N", "4e", 0.4215, 0.7435, 0.8828], ["H", "4e", 0.0365, 0.0593, 0.8085], ["H", "4e", 0.0807, 0.5273, 0.8055], ["H", "4e", 0.327, 0.7236, 0.8474], ["H", "4e", 0.433, 0.7177, 0.0605], ["H", "4e", 0.4826, 0.7203, 0.2328], ["S", "4e", 0.1632, 0.6758, 0.0423]], "relaxed_in": "r²SCAN+rVV10", "starting_structure": "a measured one from the Crystallography Open Database"}, "ground_state": {"method": "r²SCAN+rVV10", "program": "dft", "energy_above_hull_meV_per_atom": 96, "magnetic_order": "ferromagnetic", "kind_of_order_is_decided_in_this_method": false}, "notes_on_the_results": {"notes": ["Electrons, whose edge lies at the zone-boundary point k = (0.5, 0, 0): 25.1 mₑ at 2° from c, 110 along b and 370 at 2° from the normal to the bc plane, with a harmonic mean of 58. Within the layers the mass runs from 25.1 mₑ along c to 110 along b, with a harmonic mean of 40.8, or 33.4 with the heavier counted as 50. Their density-of-states mass, that of one band with both spins which would hold as many carriers as all their valleys do, is 15.7 mₑ. At the edge's own wavevector, the next band of its spin lies 0.02 eV higher. Among the states within 0.1 eV of the edge, that vertical distance falls to zero. The other spin's edge lies about 0.09 eV higher.", "Holes, whose edge lies at the zone-boundary point k = (0.5, 0, 0): 1.27 mₑ along b, 2.80 along c and over 350 normal to the bc plane, with a harmonic mean of 2.61. Within the layers the mass runs from 1.27 mₑ along b to 2.80 along c, with a harmonic mean of 1.75. Their density-of-states mass, that of one band with both spins which would hold as many carriers as all their valleys do, is 3.30 mₑ. At the edge's own wavevector, the next band of its spin lies 0.24 eV lower. Among the states within 0.1 eV of the edge, that vertical distance falls to zero. The other spin's edge lies about 0.01 eV lower.", "HSE06 puts the conduction bottom at Γ, so the electrons' masses may differ from these.", "HSE06 puts the valence top at Γ, so the holes' masses may differ from these.", "A check of the slopes at some points suggests that the interpolation makes the electrons about 9% too heavy.", "The remaining notes are on the crystal's structure and ground state.", "The magnetic order is undecided, since the lowest states are too close to rank with confidence."], "on_the_method": {"known_error": "We have no test on magnets or on bands as narrow as its electrons', whose masses depend strongly on the functional, and whose real carriers often hop as small polarons."}}, "run_times": {"this_property": ["r²SCAN+rVV10 single point with band energies, 8 runs (80 atoms, 50 k-points, spin-polarised): from 73 s (bands at 25 k-points) to 5.2 min (bands at 160 k-points) on 16 vCPUs (AMD EPYC), summing to 26 min.", "BoltzTraP2, band interpolation and Boltzmann transport (80 atoms, 40 bands, 400 irreducible k-points): 7 s on 4 vCPUs (AMD EPYC).", "Together these used 7.0 vCPU-hours."]}}